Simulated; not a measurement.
{"formula": "BaYCuCoO5", "space_group": "P4mm", "property": "orbital make-up of the electronic states", "method": {"name": "r²SCAN+U (U = 3 eV on Cu and 2.3 eV on Co), with Löwdin's projections of the states", "program": "our DFT code", "known_error": "In our tests on eleven compounds of Cr to Ni, VASP's U, which acts on other orbitals than our DFT code's, gave the d states 1 to 9 points more of the valence edge, in one made the lowest empty state another band's, and moved the d states' centre up by up to 0.4 eV and the anion's p down by up to 0.6 in the five where those were compared, while another choice of orbitals often changes a share by 10 to 60% of itself."}, "notes": ["Our DFT code projects the states on free atoms' orbitals, made orthogonal by Löwdin's method, and our own script averages over energy, so counts and shares are approximate.", "A shell's centre is the mean energy of the middle 80% of its filled states, over all its element's atoms, and its marks are the means around their 10% and 90% points. Its count includes its share of the bonds, so a formally empty shell has one too.", "What a shell has below the lowest energy that is counted, as in the 2s bands of N, O and F, is left out, so its count can be short.", "Energies are from the valence-band top, and states are counted down to −12 eV, or −17 for Ba 5p. A shell may have gaps between its marks, so its centre is a mean and needn't be a level. Weight in a distant band can pull a mark far out, and the centre too.", "The U lowers the filled states of the shell that it acts on and raises the empty ones, so these figures depend on its size.", "The shares of the highest filled and the lowest empty state are means over any states that are degenerate with them. Those within 0.3 eV can differ, since a flatter band nearby can outweigh that state.", "The rest of the states lies in shells that aren't named, such as most elements' outer s, or in no orbital, as between the atoms. Most metals' empty p shells aren't projected on, so their neighbours' counts and shares take in part of that weight.", "The empty d shell of Ba is projected on for the shares, and not for the counts.", "The d shells of Ba and Y are wide enough to take in part of the neighbours' states, so their weight in the filled states can be too high.", "These states are calculated without spin–orbit coupling, which would split Ba 5p.", "The remaining notes are on the crystal's structure and ground state.", "In our tests on ten oxides and oxychlorides of divalent Cu, the gap in r²SCAN with a U missed measured ones by 0.4 eV on average, and was from 1.0 too narrow to 0.4 too wide.", "r²SCAN+U can choose the wrong magnetic order, or give one to a crystal that really has none.", "Where Cu is beyond divalent, the gap and the moments can be false: r²SCAN with a U gave both to LaCuO₃, whose films are paramagnetic metals (Wang et al., arXiv:2504.07369, 2025)."], "caution": "The crystal's structure or ground state is in some doubt; see the notes after the results.", "values": {"filled_shells": {"Ba 5p": {"electrons_per_atom": 5.9, "centre_eV": -11.42, "lower_mark_eV": -11.8, "upper_mark_eV": -10.2}, "Y 4d": {"electrons_per_atom": 1.2, "centre_eV": -3.27, "lower_mark_eV": -5.6, "upper_mark_eV": -1.4}, "Cu 3d": {"electrons_per_atom": 9.2, "centre_eV": -3.77, "lower_mark_eV": -5.5, "upper_mark_eV": -1.5}, "Co 3d": {"electrons_per_atom": 6.9, "centre_eV": -4.59, "lower_mark_eV": -6.6, "upper_mark_eV": -1.1}, "O 2p": {"electrons_per_atom": 5.1, "centre_eV": -2.69, "lower_mark_eV": -5.4, "upper_mark_eV": -0.9}}, "shares_within_0.3_eV_of_the_valence_band_top_percent": {"O 2p": 72, "Cu 3d": 22, "Co 3d": 1, "Y 4d": 1, "the rest": 4}, "shares_within_0.3_eV_of_the_conduction_band_bottom_percent": {"Cu 3d": 58, "O 2p": 20, "Co 3d": 7, "Y 4d": 1, "the rest": 14}, "shares_of_the_highest_filled_state_percent": {"O 2p": 74, "Cu 3d": 21, "Y 4d": 1, "the rest": 3}, "shares_of_the_lowest_empty_state_percent": {"Cu 3d": 64, "O 2p": 16, "Co 3d": 3, "Y 4d": 1, "the rest": 16}}, "structure": {"cell": {"a": 3.869, "c": 7.636}, "sites": [["Ba", "1a", 0, 0, 0], ["Y", "1a", 0, 0, 0.4768], ["Cu", "1b", 0.5, 0.5, 0.2621], ["Co", "1b", 0.5, 0.5, 0.7216], ["O", "1b", 0.5, 0.5, 0.9545], ["O", "2c", 0.5, 0, 0.2834], ["O", "2c", 0.5, 0, 0.653]], "relaxed_in": "r²SCAN+U (U = 3 eV on Cu and 2.3 eV on Co)", "starting_structure": "a calculated one from the Alexandria database"}, "ground_state": {"method": "r²SCAN+U", "program": "our DFT code", "energy_above_hull_meV_per_atom": 0, "magnetic_order": "antiferromagnetic"}, "notes_on_the_results": {"notes": ["The highest energy at which Ba 5p holds most of the states is −11.00 eV, and the next band begins 4.10 eV above that.", "The remaining notes are on the crystal's structure and ground state.", "The electrons with a U may settle in several states, and this is the lowest that a search found in this cell."]}, "run_times": {"this_property": ["Our DFT code, r²SCAN+U single point with density of states, 2 runs (18 atoms, 5×5×5 k-mesh, 11×11×11 k-mesh for the density of states, spin-polarised): 51 to 54 s each on 16 vCPUs (AMD EPYC).", "Of these, the runs added for the analysis of the shells (methods run: r²SCAN+U) used 14 vCPU-minutes.", "Of these, the runs added for the analysis of the band edges (methods run: r²SCAN+U) used 14 vCPU-minutes.", "A calculation may also rest on runs that weren't added for it."]}}